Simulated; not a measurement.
{"formula": "LaNi2Al3", "space_group": "Cmcm", "property": "plasma frequency and Fermi velocity", "method": {"name": "r²SCAN", "program": "The DFT code and BoltzTraP2 26.3.1", "known_error": "In our tests on 28 metals, its plasma frequencies missed the measured ones by 13% in the median and were mostly too high, most of all in the magnets Fe and FeSn, at 1.7 and 2.6 times the measured."}, "notes": ["BoltzTraP2 interpolated the bands from 173 irreducible k-points. The sums over the Fermi surface are at 300 K, without spin–orbit coupling. The plasma frequency is Drude's, unscreened. All electrons are taken to have one mean free path λ, which isn't calculated. Correlations that make electrons heavier are left out."], "caution": "The crystal's structure or ground state is in some doubt; see the notes after the results.", "structure": {"cell": {"a": 10.204, "b": 7.768, "c": 5.098}, "sites": [["La", "4c", 0, 0.1498, 0.25], ["Ni", "8e", 0.3012, 0, 0], ["Al", "4c", 0, 0.5619, 0.25], ["Al", "8g", 0.1991, 0.7772, 0.25]], "relaxed_in": "r²SCAN", "starting_structure": "a measured one from the Crystallography Open Database"}, "values": {"plasma_frequency_eV": 3.22, "rms_fermi_velocity_1e5_m_per_s": 4.02, "resistivity_times_mean_free_path_1e-16_ohm_m2": 20.7, "lowest_plasma_frequency_eV": 2.89, "highest_plasma_frequency_eV": 3.77, "resistivity_times_mean_free_path_along_best_axis_1e-16_ohm_m2": 15.9, "resistivity_times_mean_free_path_along_worst_axis_1e-16_ohm_m2": 25.0}, "ground_state": {"method": "r²SCAN", "program": "dft", "energy_above_hull_meV_per_atom": 0, "magnetic_order": "none"}, "notes_on_the_results": {"notes": ["The plasma frequency is 3.77 eV along a, 2.93 along b and 2.89 along c, with a root mean square of 3.22.", "The resistivity times λ is 15.9 × 10⁻¹⁶ Ω m² along a, 23.7 along b and 25.0 along c, with a harmonic mean of 20.7.", "The remaining notes are on the crystal's structure and ground state.", "Learned potentials relaxed some other structures of this formula and put them higher, and DFT didn't calculate them, so one may still be lower."]}, "run_times": {"this_property": ["r²SCAN single point with band energies, 3 runs (12 atoms, 216 k-points): from 5 s (bands at 75 k-points) to 17 s (bands at 320 k-points) on 16 vCPUs, summing to 37 s.", "BoltzTraP2, band interpolation and Boltzmann transport, 2 runs (12 atoms, 6 bands): 3 s (75 irreducible k-points) and 4 s (173 irreducible k-points) on 4 vCPUs (AMD EPYC).", "Together these used 10 vCPU-minutes."]}}